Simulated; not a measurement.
{"formula": "Cs2Rb3IrO6", "space_group": "C2/m", "property": "Mössbauer parameters", "of": {"nucleus": "193Ir"}, "method": {"name": "r²SCAN", "program": "dft", "known_error": "These runs use the DFT code's usual PAW data, as the ground state did."}, "notes": ["The hyperfine field rests on the calculated magnetic order, leaves out its orbital and dipolar parts, which can be as large, and isn't given as a value. It has hardly been tested at this nucleus, and may be several times off.", "Spin–orbit coupling is left out, which can move the gradients at and beside Ir. In our tests it moved some heavy elements' by next to nothing, and Bi's in Bi₂Se₃ by over half.", "The gradients are those of the magnetic state, whose order, uneven filling of the orbitals or slight distortion can give a site a gradient or an asymmetry that the structure's symmetry forbids.", "The gradient at Ir depends on how its open d shell is filled, which spin–orbit coupling, left out here, can change. In our tests on four salts of Fe with nearly degenerate d orbitals, the splittings were mostly 1.6 to 3 times too large.", "The remaining notes are on the crystal's structure and ground state.", "Without a U, r²SCAN can turn an insulating oxide or halide with moments into a metal.", "The magnetic orders were compared without spin–orbit coupling, which is strong on Ir, and can change which is lowest.", "r²SCAN can give a metal moments that are too large, or that the real one lacks, and can choose the wrong order."], "caution": "The crystal's structure or ground state is in some doubt; see the notes after the results.", "structure": {"cell": {"a": 6.937, "b": 11.86, "c": 6.475, "beta": 112.48}, "sites": [["Cs", "4g", 0, 0.169, 0], ["Rb", "2c", 0, 0, 0.5], ["Rb", "4h", 0, 0.3418, 0.5], ["Ir", "2b", 0, 0.5, 0], ["O", "4i", 0.3316, 0, 0.1799], ["O", "8j", 0.1763, 0.3859, 0.1899]], "relaxed_in": "r²SCAN", "starting_structure": "a calculated one from the Alexandria database"}, "values": {"sites": {"Ir": {"isomer_shift_mm_per_s": 1.33, "quadrupole_splitting_mm_per_s": -2.49, "Vzz_1e21_V_per_m2": -16.0, "asymmetry": 0.22, "Vzz_axis": "towards a neighbouring O", "contact_hyperfine_field_T": null}}}, "ground_state": {"method": "r²SCAN", "program": "dft", "energy_above_hull_meV_per_atom": 23, "magnetic_order": "ferromagnetic", "kind_of_order_is_decided_in_this_method": false}, "notes_on_the_results": {"notes": ["The parameters are for atoms at rest. Velocities are for the γ ray of 73 keV. The splitting has the sign of eQVzz, for the ground level's tabulated quadrupole moment Q of +751 mb (Stone, IAEA, INDC(NDS)-0833, 2021).", "At Ir the calculation gives a contact hyperfine field of −62.1 T, counted as positive along the crystal's net spin moment.", "By Löwdin's projections in the DFT code, Ir's d orbitals hold 6.47 electrons, and dxy + dx²−y² − (dxz + dyz)/2 − dz² is −0.17, with z along the axis of Vzz. These counts move charge from anions to cations, so they compare only between sites with like neighbours, and to about 0.03 electron. A positive imbalance makes Vzz more positive, but uneven p orbitals, which aren't counted, often outweigh it.", "The isomer shift is against Ir metal, from the density at the nucleus by a straight line that is fitted to the measured shifts of 7 sites. So few sites make the known error itself unsure, and five of them are complex ions, which we calculated in salts of our own choice.", "The remaining notes are on the crystal's structure and ground state.", "The magnetic order is undecided, since the lowest states are too close to rank with confidence."]}, "run_times": {"this_property": ["r²SCAN single point with electric field gradients (12 atoms, 810 k-points, spin-polarised): 60 s on 16 vCPUs (Intel Xeon).", "r²SCAN single point with electric field gradients on a coarser k-mesh as a check (12 atoms, 392 k-points, spin-polarised): 2.2 min on 4 vCPUs (Intel Xeon).", "r²SCAN single point (12 atoms, 8×8×8 k-mesh, spin-polarised): 2.7 min on 16 vCPUs (Intel Xeon).", "Together these used 67 vCPU-minutes."]}}